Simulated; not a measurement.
{"what": "the O 1s and Si 2p XPS lines at a defect", "defect": "a dangling bond on O, backed by one Si", "place": "3.6 Å into the amorphous SiO₂ from interface 2, Si(110) under SiO₂", "stack": "SiO₂ on Si(110) (model 2)", "series": ["XPS lines: the dangling bonds of one stack, in a stack of SiO₂ on Si(110) (model 2)"], "model": "The clean cell has 230 atoms and is 10.9 × 11.5 Å in the plane. It repeats 20 Å of Si and 10 Å of amorphous SiO₂, with no vacuum. In the plane the Si has r²SCAN's lattice constant (a = 5.444 Å). The film is one small, fully bonded network of about 2.4 g/cm³, which stands in for the glass. The channel's atoms with one, two and three bonds to O number 5, 1 and 6 at interface 1, and 3, 2 and 6 at interface 2. The cell is one of 48 networks that were annealed by switching bonds under a model of springs, with four H atoms on chosen sorts of site. The learned potential PET-MAD relaxed the lowest, and r²SCAN chose among eight for a low energy, a clean gap, a small field in the channel and a usual density. The cell was aged until 47 anneals and pushes with PET-MAD proposed nothing that r²SCAN put 0.01 eV lower. r²SCAN then relaxed its atoms and its period. A real interface has many local structures, and this is only one.", "method": "XPS binding energies by ΔSCF in VASP 6.6.1, with plane waves to 420 eV and PAW potentials, in the screened hybrid HSE06, the meta-GGA r²SCAN and the GGA PBEsol, each self-consistent. A binding energy is the total energy with one core electron taken from one atom, less the ground state's, with the atoms held. The valence electrons relax about the hole. The hole is spherical and has no spin, and the other core electrons are frozen, so there are no multiplets, spin–orbit splittings, satellites or widths. The structures were relaxed beforehand in our DFT code's HSE06. The runs have the one k-point (¼, ¼, ¼). The electron leaves the cell, and the hole's periodic images are removed by this study's own solution of Komsa and Pasquarello's model, with the layers' calculated optical permittivities. That leaves a lone hole at its nearest interface, with the thick layer on each side going on for ever, and with any layer of under 8.5 Å between them as it is. No layer has free carriers. The defect has the lowest form that a search found near its site, from starts that were built by rule or proposed by learned potentials. It's named as it was built, and its bonds show what it became. Only a few of the added and near atoms have a hole. Most near ones were picked for a bond to an added atom or for the largest change of their potential in our DFT code, so they aren't typical. Each charge has the spin that a search for lower electronic states found in our DFT code, and keeps it with the hole. Of the charges that stayed at the defect, those given are up to three that HSE06 has lowest as the Fermi level crosses the gap of Si, with the one at its top, and the neutral one of a bare O vacancy. None under −4 was tried, and those over +4 only for some impurities and added protons. The defect's own images are removed by that model too, with static permittivities, and its cell is lined up with the clean stack at the far atoms. The PAW files are H, O and Si_GW. VASP's warning from BRMIX comes once, as a charged cell's run starts from neutral atoms' densities, and is harmless there. Where mixing didn't settle, a run went on by direct minimisation, and any error from FEXCP is that first try's.", "known_errors": "Against measurements, this study's HSE06 values (r²SCAN's at metals) were off on average by 0.32 eV (28.4%) in 55 shifts of atoms at interfaces or defects (with the right sign in 50 of the 51 of 0.3 eV or more), 0.33 eV (12.1%) in 16 shifts between layers (with the right sign in 16 of the 16 of 0.3 eV or more) and 0.42 eV (42% of a typical shift of 1 eV) in 38 lines counted from another element's or from a metal's Fermi level. Our marks are 25% with nine right signs in ten for each of the first two groups, and 0.5 eV for the third. By those, the first misses. Without GeO₂'s values, whose miss led us to change Ge's PAW file, the first group was 0.29 eV (26.6%) off, and the first misses. 49 more measured values have no calculated one. A measured peak's assignment to a bonding is itself often inferred, and some were measured on another shell, as Ga's and Ge's 3d. Of the shifts in the first two groups, O's 12 were 0.50 eV (32.1%) off; Si's 36 were 0.20 eV (10.8%) off. As a test of the frozen core, HSE06's shifts between gas molecules were set against all-electron ΔSCF in PySCF: O 1s was, on average over 15 shifts, 0.02 eV (1%) off; Si 2p was, on average over 5 shifts, 0.26 eV (12%) too large. In r²SCAN, a cell of twice the area moved six shifts in three clean stacks by up to 0.04 eV (4% of a shift of 1 eV), and a 4 × 4 mesh of k-points by up to 0.01. A shift between two layers includes this model's interface dipole. Its error can only be judged from the band offsets, which have the functional's own error too. In our DFT code's HSE06 its barrier for holes from Si into amorphous SiO₂, as a mean over its interfaces, is 0.81 eV (18%) under the median of 4 laboratories' measurements. Over this study's defects the size checks average 0.02, 0.03 and 0.07 eV at charges 0, ±1 and ±2 (about 9, 3 and 6% of the initial-state changes), though far-reaching forms have none. At ±3 and ±4, where few have one, the correction for the defect's images averages 0.4 eV (25%). No higher charge has one, so those are the least sure. ", "conventions": "A shift is positive where the binding energy is higher, and counts from a layer's mean line in the clean stack: O 1s from that of the amorphous SiO₂ and Si 2p from that of the Si. A mean line is that of the layer's regular inner atoms, with their mean initial state and the mean screening of up to three of them. A shift's initial-state part is that of the core's Kohn–Sham level in the ground state, and its final-state part is the rest, which comes from how the hole is screened. Each binding energy is calculated as a difference from the same line in a gas, and put on an absolute scale by the measured O 1s at 539.9 eV in H₂O (as given in Huang, J. Chem. Theory Comput., 20, 7990, 2024) and Si 2p at 107.3 eV in SiH₄ (as given in Ozaki, arXiv:1607.05544, 2016). A shift uses no measured value. The valence edge of Si is its bulk's, at the layer's middle in the clean stack, in each functional's own bands, and a crystal's includes spin–orbit coupling. Its distance from this cell's last filled level is our DFT code's, with r²SCAN's for PBEsol. A measurement from the Fermi level is higher by that level's height over the edge. An IAO charge is an atom's charge in our DFT code's intrinsic atomic orbitals, in HSE06, without the hole. Atoms keep their numbers in the clean stack. A depth counts from the plane that divides two layers, which an interface's own atoms can lie on either side of. Both interfaces are Si(110) under SiO₂. Added atoms follow the last. A change is an atom's binding energy with the defect, less its own in the clean stack. Places in Å count from the defect's centre, with z across the layers. A size check is what a cell of twice the area, relaxed again, would add to a line's initial-state part, going by the potential at that atom in our DFT code's HSE06. The values don't include it.", "mean_lines_of_the_clean_stack": [{"line": "Si 2p", "layer": "Si", "inner_atoms": 91, "of_which_a_hole_counts_in_the_mean": 1, "shift_eV": "the zero", "Si 2p binding energy from the valence edge of Si, eV": {"HSE06": 99.14, "r²SCAN": 99.27, "PBEsol": 99.6}, "standard_deviation_of_their_initial_state_shifts_in_PBEsol_eV": 0.09, "slope_of_the_layer's_initial_state_shifts_along_z_in_PBEsol_eV_per_nm": -0.06, "part of the line that is screening by the other layers, in the continuum model, eV": 0.02}, {"line": "Si 2p", "layer": "amorphous SiO₂", "inner_atoms": 13, "of_which_a_hole_counts_in_the_mean": 3, "shift_eV": {"HSE06": 3.99, "r²SCAN": 4.12, "PBEsol": 3.74}, "Si 2p binding energy from the valence edge of Si, eV": {"HSE06": 103.14, "r²SCAN": 103.4, "PBEsol": 103.33}, "standard_deviation_of_their_initial_state_shifts_in_PBEsol_eV": 0.16, "slope_of_the_layer's_initial_state_shifts_along_z_in_PBEsol_eV_per_nm": 0.03, "part of the line that is screening by the other layers, in the continuum model, eV": -0.27}, {"line": "O 1s", "layer": "amorphous SiO₂", "inner_atoms": 29, "of_which_a_hole_counts_in_the_mean": 3, "shift_eV": "the zero", "O 1s binding energy from the valence edge of Si, eV": {"HSE06": 532.17, "r²SCAN": 532.49, "PBEsol": 532.66}, "standard_deviation_of_their_initial_state_shifts_in_PBEsol_eV": 0.17, "slope_of_the_layer's_initial_state_shifts_along_z_in_PBEsol_eV_per_nm": 0.03, "part of the line that is screening by the other layers, in the continuum model, eV": -0.3}], "the_same_atoms_in_the_clean_stack": [{"atom": "O125", "place": "3.5 Å into the amorphous SiO₂ from interface 2", "bonds_angstrom": {"H126": 0.96, "Si10": 1.599}, "bond_angles_degrees": [127], "iao_charge": -0.85, "O 1s shift, eV": {"HSE06": 0.18, "r²SCAN": 0.18, "PBEsol": 0.11}, "parts_of_PBEsol's_shift_eV": {"initial_state": -0.17, "final_state": 0.28}}, {"atom": "Si10", "place": "2.9 Å into the amorphous SiO₂ from interface 2", "bonds_angstrom": {"O125": 1.599, "O184": 1.618, "O187": 1.624, "O217": 1.627}, "iao_charge": 1.82, "Si 2p shift, eV": {"HSE06": 3.56, "r²SCAN": 3.69, "PBEsol": 3.3}, "parts_of_PBEsol's_shift_eV": {"initial_state": 1.11, "final_state": 2.19}}], "with_the_defect": [{"charge": "−1", "net_spin_moment_mu_B": 0, "Fermi levels at which our DFT code's HSE06 has it lowest of the charges that stayed at the defect, in eV over the valence edge of Si where that layer comes nearest, in a gap of 1.13 eV": [0.0, 1.13], "place": "3.6 Å into the amorphous SiO₂ from interface 2", "atoms_with_a_hole": [{"atom": "O125", "which": "0.0 Å from the defect's centre", "place": "3.6 Å into the amorphous SiO₂ from interface 2", "bonds_angstrom": {"Si10": 1.529}, "iao_charge": -1.02, "O 1s shift, eV": {"HSE06": -4.97, "r²SCAN": -4.91, "PBEsol": -4.72}, "parts_of_PBEsol's_shift_eV": {"initial_state": -4.06, "final_state": -0.66}, "change_eV": {"HSE06": -5.15, "r²SCAN": -5.09, "PBEsol": -4.83}, "parts_of_PBEsol's_change_eV": {"initial_state": -3.89, "final_state": -0.94}, "size_check_eV": 0.02}, {"atom": "Si10", "which": "1.5 Å from the defect's centre", "place": "3.0 Å into the amorphous SiO₂ from interface 2", "bonds_angstrom": {"O125": 1.529, "O184": 1.658, "O187": 1.679, "O217": 1.688}, "iao_charge": 1.71, "Si 2p shift, eV": {"HSE06": 1.08, "r²SCAN": 1.24, "PBEsol": 0.96}, "parts_of_PBEsol's_shift_eV": {"initial_state": -1.14, "final_state": 2.1}, "change_eV": {"HSE06": -2.48, "r²SCAN": -2.45, "PBEsol": -2.33}, "parts_of_PBEsol's_change_eV": {"initial_state": -2.25, "final_state": -0.08}, "size_check_eV": 0.02}], "near_atoms_angstrom": {"O125": [0.0, 0.0, 0.0], "Si10": [0.6, -1.27, 0.59], "O187": [2.25, -1.44, 0.34], "O217": [0.34, -1.55, 2.24], "O167": [-2.21, 0.97, -1.31], "O184": [0.15, -2.76, 0.02], "O166": [2.06, -0.25, -2.01], "O195": [0.2, 1.64, -2.51], "Si148": [-1.26, 0.97, -2.62], "Si110": [1.77, 1.3, -2.21], "Si137": [3.03, -1.02, -0.99], "O183": [-1.05, -0.54, -3.19], "O202": [2.41, 2.28, -1.08], "Si127": [-0.79, -2.15, 3.19], "O191": [0.82, 3.92, -0.1], "O230": [-2.12, -1.21, 3.19], "Si149": [-3.78, 0.62, -1.33]}, "PBEsol's initial-state changes of the near atoms' lines, with no hole, eV": {"O125 1s": -3.89, "Si10 2p": -2.25, "O187 1s": -1.29, "O217 1s": -1.06, "O167 1s": -1.19, "O184 1s": -1.26, "O166 1s": -0.86, "O195 1s": -0.85, "Si148 2p": -0.84, "Si110 2p": -0.69, "Si137 2p": -0.93, "O183 1s": -0.75, "O202 1s": -0.63, "Si127 2p": -0.6, "O191 1s": -0.53, "O230 1s": -0.46, "Si149 2p": -0.73}}], "agreement_of_the_functionals_on_the_changes": {"margin": 0.1, "all methods": {"on_each_atom's_sign": {"agree": 2, "disagree": 0}, "on_each_pair's_order": {"agree": 1, "disagree": 0}}, "r²SCAN against HSE06": {"on_each_atom's_sign": {"agree": 2, "disagree": 0}, "on_each_pair's_order": {"agree": 1, "disagree": 0}, "mean_difference": 0.045, "mean_absolute_difference_as_percent_of_the_mean_size": 1.2, "mean_absolute_difference_in_changes_between_atoms_as_percent_of_their_mean_size": 1.1}, "PBEsol against HSE06": {"on_each_atom's_sign": {"agree": 2, "disagree": 0}, "on_each_pair's_order": {"agree": 1, "disagree": 0}, "mean_difference": 0.235, "mean_absolute_difference_as_percent_of_the_mean_size": 6.2, "mean_absolute_difference_in_changes_between_atoms_as_percent_of_their_mean_size": 6.4}}, "median minutes for one hole on 32 CPUs, with each functional starting from the last one's orbitals": {"PBEsol": 2.8, "r²SCAN": 3.7, "HSE06": 12.7}, "run_times": ["single points of the ground state in VASP, in PBEsol, then r²SCAN, then HSE06, 2 runs (229 to 230 atoms): 1,984 to 2,324 s each on 32 vCPUs (AMD EPYC).", "single points with a core hole in VASP, in PBEsol, then r²SCAN, then HSE06, 11 runs (229 to 230 atoms): 926 to 1,760 s each on 32 vCPUs (AMD EPYC)."]}